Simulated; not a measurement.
{"formula": "GaAlTe2", "space_group": "P-6m2", "property": "piezoelectric response", "method": {"name": "r²SCAN+rVV10, from the Berry phases and stresses of strained cells, the Born charges and the vibrations at Γ, at 0 K, with the response to a field in r²SCAN", "program": "dft", "known_error": "In our tests of r²SCAN on three crystals like wurtzite, d₃₃ was 2 to 20% from the measured one, and a soft crystal's coefficients, or those whose electrons' and atoms' parts largely cancel, can be much further off."}, "notes": ["The coefficients are the independent ones of one domain, in Voigt's notation, with x along a and y in the plane of a and b. e is for a held strain, and d for a free crystal. Both change sign in the inverted crystal.", "The values leave out spin–orbit coupling.", "The remaining notes are on the crystal's structure and ground state.", "Without spin–orbit coupling, a narrow gap in r²SCAN+rVV10 of a compound of Sb, Te, Hg or Tl can be too wide as well as too narrow."], "caution": "Some of these results are doubtful; see the notes after them.", "values": {"largest_longitudinal_e_C_per_m2": 0.11, "largest_longitudinal_d_pC_per_N": 1.8, "largest_shear_d_pC_per_N": 3.7, "size_of_hydrostatic_d_pC_per_N": 0.0, "largest_longitudinal_g_mV_m_per_N": 19.2, "largest_thickness_coupling_k2_percent": 0.1, "largest_shear_thickness_coupling_k2_percent": 0.4, "largest_clamped_film_e31f_C_per_m2": 0.13, "largest_harvesting_figure_GPa": 0.19, "e_C_per_m2": {"e22": 0.11}, "d_pC_per_N": {"d22": 1.8}, "elastic_constants_GPa": {"C11": 78.8, "C12": 21.1, "C13": 9.0, "C33": 27.6, "C44": 8.8}}, "structure": {"cell": {"a": 4.076, "c": 17.142}, "sites": [["Ga", "2g", 0, 0, 0.0708], ["Al", "2h", "1/3", "2/3", 0.4253], ["Te", "2g", 0, 0, 0.3513], ["Te", "2i", "2/3", "1/3", 0.144]], "relaxed_in": "r²SCAN+rVV10", "starting_structure": "a calculated one, made by putting other elements into a structure from the Materials Project or the Crystallography Open Database and relaxing it with the learned potential PET-OMat"}, "ground_state": {"method": "r²SCAN+rVV10", "program": "dft", "energy_above_hull_meV_per_atom": 14, "magnetic_order": "none"}, "notes_on_the_results": {"notes": ["The longitudinal e is largest in size along the lattice's [1 −1 0], at +0.11 C/m². Of that, +0.50 comes from the electrons with the atoms held, and −0.39 from the atoms' shifts, to which the vibration at 181 cm⁻¹ (64% Ga and 36% Te, by kinetic energy) gives −0.20.", "A plate's most nearly longitudinal thickness vibration has a coupling k² of up to 0.1%, with the plate's normal along the lattice's [1 −1 0]. Along it, the static permittivity with the cell held is 10.7, and the stiffness against stretching is 79 GPa. A shear thickness vibration's k² is up to 0.4%, with the normal along a. Its motion is along (x, y, z) = (0.00, 1.00, 0.00), with an e of 0.11 C/m² in size and a stiffness at zero field of 28.9 GPa. The static permittivity along that normal is 10.7.", "In a film that its substrate holds in the plane, the transverse coefficient e₃₁,f, which is the charge on its faces for a stretch in the plane, is up to 0.13 C/m² in size, with the film's normal along the lattice's [1 −1 0]. With that normal, e₃₁,f is −0.13 C/m² for a stretch along (x, y, z) = (0.50, 0.87, 0.00), against −0.01 for one across that. Of the −0.13, −0.63 comes from the electrons with the atoms held, and +0.50 from the atoms' shifts, to which the vibration at 181 cm⁻¹ (64% Ga and 36% Te, by kinetic energy) gives +0.25. The harvesting figure e₃₁,f²/ε is up to 0.19 GPa, with the normal along the lattice's [1 −1 0], where the film's relative permittivity is 10.7.", "In size, the largest longitudinal d is 1.8 pC/N, along the lattice's [1 −1 0]. The largest voltage coefficient g of a plate with electrodes on its faces, which is d over the free crystal's permittivity, both along its normal, is 19.2 mV m/N, along the lattice's [1 −1 0]. The largest shear coefficient of any cut is 3.7 pC/N in size, with the field along a, and the shear in a plane that contains the field. The crystal isn't polar, so an equal pressure on all sides gives no polarisation.", "The electrons' and the atoms' parts largely cancel, so e and the figures that follow from it are rough.", "The lowest vibration at Γ, at 18 cm⁻¹, is too near zero to tell whether the crystal would distort.", "The remaining notes are on the crystal's structure and ground state.", "The crystal lies 14 meV per atom above another structure of this formula, one from our own calculations in space group Cm."]}, "run_times": {"this_property": ["r²SCAN+rVV10 finite-difference Γ-point phonons with their ground state (8 atoms, 128 k-points): 2.3 min on 4 vCPUs (Intel Xeon 6975P-C).", "r²SCAN DFPT permittivity and Born charges with their ground state (8 atoms, 128 k-points, 363-point k-mesh for the density and further k-points of its own for the field's response): 68 s on 4 vCPUs (Intel Xeon 6975P-C).", "r²SCAN+rVV10 single point with Berry-phase polarisation, 5 runs (8 atoms, 128 k-points): 10 to 17 s each on 4 vCPUs (AMD EPYC), summing to 64 s.", "Together these used 18 vCPU-minutes."]}}